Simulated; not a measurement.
{"property": "core-level binding energies and their shifts (XPS)", "surface": "bare β-Ga₂O₃(010)", "species": "Hhfac (hexafluoroacetylacetone (enol)), after a reaction on the surface. It is split into C5HF6O2 (bonded to the surface's Ga and O) and H (bonded to the surface's O). Within the adsorbate 1 O–H bond opened.", "structure_from": "r²SCAN+rVV10 in our DFT code relaxed it, after a search with a learned potential. That search was for the whole adsorbate and met this product on the way, so other products may lie lower, and the barrier to it wasn't calculated. In that functional it lies at -3.26 eV from the clean slab and the free adsorbate.", "series": ["Core levels of the products of the adsorption of Hhfac on bare oxides, changing the oxide", "Core levels of the products of the adsorption of Hhfac on β-Ga₂O₃(010), changing how the surface is ended"], "slab": "The slab was cut from the bulk crystal, with 6 planes, of which the lowest 2 are held. Its back is bare and relaxed. Here its cell has 48 Ga, 74 O, 5 C, 6 F and 2 H in all, on 1.37 nm², which makes 0.73 of the added species per nm². The clean face is metastable, as a rearranged form of a slab of 120 atoms lies about 1.2 eV lower in r²SCAN+rVV10.", "definition": "A binding energy is the energy that takes one electron out of that atom's core shell, with the other electrons relaxed and the nuclei held, as in the main line of an X-ray photoelectron spectrum (XPS). It counts from the clean face's vacuum level, with the substrate's own lines held where they are on the clean face, as spectra are aligned in practice. A measured spectrum counts from the sample's Fermi level, and so lies several eV lower, so it's the distances between the lines here, the substrate's included, that compare with one. A shift is this line less the other, so that a positive one is a higher binding energy. Its initial-state part is the change in the depth of the shell's Kohn–Sham level without a hole, and its final-state part is the rest, which is negative where the hole is better screened. Satellites, multiplets and vibrations are left out.", "method": "Plane-wave PAW DFT in VASP 6.6.1, in r²SCAN, HSE06 and PBEsol, all on that one structure, with a cutoff of 450 eV, real-space projectors, Gaussian smearing of 0.05 eV, the Γ point, and the Coulomb kernel cut off across the vacuum. The PAW files are Ga_d, O, C, F and H. Each energy is the difference of two self-consistent total energies, with and without the hole (ΔSCF). The hole is spherical and has no spin, and the rest of the core is frozen. The runs have no spin. The electron leaves the slab. Our own classical correction turns the thin slab, with a hole in every cell, into a thick solid with one hole. It treats the hole as a charge in a layered dielectric (after Komsa and Pasquarello, Phys. Rev. Lett. 110, 095505, 2013), whose permittivity is the slab's own answer to a field in r²SCAN. With a hole the bands' fillings are held, with few or no empty bands, so VASP's warnings of too few bands and of their order are expected. The energy is minimised until a step gains under 3 meV, or for at most 16 steps (twice, if those still gain over 30), in PBEsol from the ground state's orbitals, and then in each other functional from the last one's. That aims at the state which grows out of the ground state, though where the hole pulls an empty level down, electrons can drift into it. Charges are Bader's, from critic2, and count the hole's own. They're only a rough guide to a shift, since a hole makes its atom's basin swell, and the border between two atoms of one element moves easily. So a species' gain of Bader electrons overstates what the hole draws from the slab, most of all where its atom is bonded to the surface. A bond here is a distance within about 0.4 Å of the sum of two covalent radii.", "scale": "The calculation gives only differences, so each functional is made to match one measured line of each element, which no shift depends on: O 1s at 539.9 eV in H2O gas (as given by Ozaki et al., 2016); C 1s at 290.84 eV in CH4 gas (as given by Wang and Chong, 2025); F 1s at 694.31 eV in HF gas (as given by Beach, 1985); Ga 2p3/2 at 1116.4 eV from the Fermi level in gallium (as given by the X-Ray Data Booklet), with HSE06 made to match r²SCAN on GaMe3 gas instead. ", "known_errors": "Our lab check was on OH, water and small molecules on oxides, half of them on TiO₂. r²SCAN missed 14 measured shifts between two lines of one element in one sample by 0.30 eV on average, or 11% of their mean size (HSE06 by 0.31 eV and PBEsol by 0.29 eV), and by 1.1 at most, and had the right sign in 14 of the 14 of 0.2 eV or more. It missed 4 distances between lines of unlike elements by 0.34 eV on average, or 0.16% (HSE06 by 0.26 eV and PBEsol by 0.53 eV), and by 0.5 at most. That met our own marks. It had no case like this one, with such a species on this sort of substrate, so these values' errors may be larger. The scale of Ga is set in a metallic crystal, and carries over to other materials less well. On such scales r²SCAN's binding energies of gases were off from measurements by -0.1 to +0.1 eV for Sn, -1.2 to -0.3 eV for Ti, -1.1 to -0.3 eV for Cr, +0.3 to +0.4 eV for Fe and +0.2 to +0.9 eV for Co (at most 0.3%), and no other element was tested. A distance between such a line and another element's has that error too, and shifts between like compounds should be surer. On the molecules by which we chose the PAW files, r²SCAN's shifts differed on average from those of all-electron PySCF, whose whole core relaxes, by 0.03 eV for O (2%; 8 molecules; 0.05 eV in the final-state part alone), 0.05 eV for C (1%; 10 molecules; 0.03 eV in the final-state part alone), 0.03 eV for F (3%; 8 molecules; 0.01 eV in the final-state part alone) and 0.04 eV for Ga (2%; 4 molecules; 0.29 eV in the final-state part alone). In tests on a few insulators and semiconductors, a line moved by 0.03 eV on average and 0.16 at most with the holes twice as far apart, at the same coverage (21 holes, in PBEsol); by 0.03 eV on average and 0.10 at most with a thicker slab (9 holes, in PBEsol); by 0.01 eV on average and 0.08 at most with a finer k-mesh (15 holes, in PBEsol); by 0.03 eV on average and 0.13 at most with a cutoff of 600 eV and exact projectors (9 holes, in r²SCAN). Between our thin slabs of one compound, the distance of the substrate's own lines from each other varies by up to about 0.4 eV (0.7 in SrTiO₃). No shift of a surface species from a free molecule was checked against measurements, and such a one also has the error of the face's vacuum level. The lines are for this coverage, and include the field of the species in the other cells. In three PBEsol tests outside metals, a quarter of the coverage moved a line by 0.14 to 0.37 eV, or 14 to 27% of the species' change to the vacuum level. A line also depends on its structure: bonds 0.02 Å shorter moved one molecule's Hf 4f by 0.22 eV.", "substrate": {"about": "Its own lines are of a hole on one atom near the clean slab's middle, which is only 4 Å under its outermost atoms, moved by their initial-state shifts to the mean of that element's atoms there.", "binding_energy_eV": {"Ga 2p3/2": {"r²SCAN": 1123.11, "HSE06": 1123.21, "PBEsol": 1122.89}, "O 1s": {"r²SCAN": 536.34, "HSE06": 536.29, "PBEsol": 536.42}}, "standard_deviation_of_those_atoms'_levels_in_r²SCAN_eV": {"Ga": 0.11, "O": 0.21}, "electronic_permittivity_in_the_slab's_middle_in_r²SCAN": 3.9, "change_of_the_vacuum_level_from_the_clean_face's_in_r²SCAN_eV": 0.11}, "lines": [{"line": "O 1s", "atom": "O1", "which_is": "O in C5HF6O2, bonded to C, and to Ga of the surface", "atoms_like_it_with_itself": 1, "bond_lengths_ang": {"C": [1.35], "surface Ga": [1.83]}, "height_over_the_clean_face's_outermost_heavy_atom_ang": 1.3, "binding_energy_eV": {"r²SCAN": 537.44, "HSE06": 537.4, "PBEsol": 537.48}, "shifts": [{"from": "the substrate's own line", "eV": {"r²SCAN": 1.1, "HSE06": 1.11, "PBEsol": 1.06}, "initial-state_part_in_r²SCAN_eV": 0.34, "final-state_part_in_r²SCAN_eV": 0.76}, {"from": "free Hhfac's O bonded to C", "eV": {"HSE06": -1.51}, "initial-state_part_in_r²SCAN_eV": -0.49, "final-state_part_in_r²SCAN_eV": -0.97}], "in_r²SCAN": {"bader_charge_without_and_with_the_hole_e": [-1.23, -0.71], "species'_gain_of_bader_electrons_with_the_hole": 0.35, "correction_for_the_hole's_images_already_included_eV": 2.38}}, {"line": "C 1s", "atom": "C2", "which_is": "C in C5HF6O2, bonded to O and 2 C, and to O of the surface", "atoms_like_it_with_itself": 1, "bond_lengths_ang": {"O": [1.35], "C": [1.56, 1.56]}, "height_over_the_clean_face's_outermost_heavy_atom_ang": 1.4, "binding_energy_eV": {"r²SCAN": 294.2, "HSE06": 294.38, "PBEsol": 294.12}, "shifts": [{"from": "free Hhfac's C bonded to O and 2 C (the mean of 2 such atoms, at 294.40 eV in r²SCAN, which lie from 294.33 to 294.47)", "eV": {"r²SCAN": -0.2, "HSE06": -0.23, "PBEsol": -0.19}, "initial-state_part_in_r²SCAN_eV": 1.0, "final-state_part_in_r²SCAN_eV": -1.2}], "in_r²SCAN": {"bader_charge_without_and_with_the_hole_e": [1.18, 0.09], "species'_gain_of_bader_electrons_with_the_hole": 0.61, "correction_for_the_hole's_images_already_included_eV": 2.44}}, {"line": "F 1s", "atom": "F3", "which_is": "F in C5HF6O2, bonded to C", "atoms_like_it_with_itself": 3, "bond_lengths_ang": {"C": [1.35]}, "height_over_the_clean_face's_outermost_heavy_atom_ang": 2.4, "binding_energy_eV": {"r²SCAN": 693.31, "HSE06": 693.32, "PBEsol": 693.26}, "shifts": [{"from": "free Hhfac's F bonded to C (the mean of 6 such atoms, at 694.49 eV in r²SCAN, which lie from 694.41 to 694.63)", "eV": {"r²SCAN": -1.18, "HSE06": -1.21, "PBEsol": -1.18}, "initial-state_part_in_r²SCAN_eV": -0.2, "final-state_part_in_r²SCAN_eV": -0.98}], "in_r²SCAN": {"bader_charge_without_and_with_the_hole_e": [-0.67, 0.07], "species'_gain_of_bader_electrons_with_the_hole": 0.16, "range_of_the_like_atoms'_initial-state_shifts_from_this_one_eV": [-0.09, 0.02], "correction_for_the_hole's_images_already_included_eV": 2.6}}, {"line": "F 1s", "atom": "F4", "which_is": "F in C5HF6O2, bonded to C", "atoms_like_it_with_itself": 3, "bond_lengths_ang": {"C": [1.33]}, "height_over_the_clean_face's_outermost_heavy_atom_ang": 3.7, "binding_energy_eV": {"r²SCAN": 694.24, "HSE06": 694.31, "PBEsol": 694.15}, "shifts": [{"from": "free Hhfac's F bonded to C (the mean of 6 such atoms, at 694.49 eV in r²SCAN, which lie from 694.41 to 694.63)", "eV": {"r²SCAN": -0.25, "HSE06": -0.22, "PBEsol": -0.3}, "initial-state_part_in_r²SCAN_eV": 0.68, "final-state_part_in_r²SCAN_eV": -0.93}], "in_r²SCAN": {"bader_charge_without_and_with_the_hole_e": [-0.66, 0.07], "species'_gain_of_bader_electrons_with_the_hole": 0.18, "range_of_the_like_atoms'_initial-state_shifts_from_this_one_eV": [0.0, 0.29], "correction_for_the_hole's_images_already_included_eV": 2.7}}, {"line": "C 1s", "atom": "C5", "which_is": "C in C5HF6O2, bonded to H and 2 C, and to Ga of the surface", "atoms_like_it_with_itself": 1, "bond_lengths_ang": {"H": [1.09], "C": [1.43, 1.56], "surface Ga": [2.01]}, "height_over_the_clean_face's_outermost_heavy_atom_ang": 1.7, "binding_energy_eV": {"r²SCAN": 290.44, "HSE06": 290.5, "PBEsol": 290.51}, "shifts": [{"from": "free Hhfac's C bonded to H and 2 C", "eV": {"r²SCAN": -1.35, "HSE06": -1.33, "PBEsol": -1.3}, "initial-state_part_in_r²SCAN_eV": 0.12, "final-state_part_in_r²SCAN_eV": -1.47}], "in_r²SCAN": {"bader_charge_without_and_with_the_hole_e": [-0.27, -1.17], "species'_gain_of_bader_electrons_with_the_hole": 0.37, "correction_for_the_hole's_images_already_included_eV": 2.45}}, {"line": "O 1s", "atom": "O6", "which_is": "O in C5HF6O2, bonded to C", "atoms_like_it_with_itself": 1, "bond_lengths_ang": {"C": [1.22]}, "hydrogen_bonds": ["accepted from O, 1.69 Å from the H"], "height_over_the_clean_face's_outermost_heavy_atom_ang": 2.3, "binding_energy_eV": {"r²SCAN": 537.6, "HSE06": 537.64, "PBEsol": 537.58}, "shifts": [{"from": "the substrate's own line", "eV": {"r²SCAN": 1.26, "HSE06": 1.34, "PBEsol": 1.16}, "initial-state_part_in_r²SCAN_eV": 0.67, "final-state_part_in_r²SCAN_eV": 0.59}, {"from": "free Hhfac's O bonded to C", "eV": {"r²SCAN": -1.3, "HSE06": -1.28, "PBEsol": -1.36}, "initial-state_part_in_r²SCAN_eV": -0.16, "final-state_part_in_r²SCAN_eV": -1.14}], "in_r²SCAN": {"bader_charge_without_and_with_the_hole_e": [-1.16, -0.69], "species'_gain_of_bader_electrons_with_the_hole": 0.3, "correction_for_the_hole's_images_already_included_eV": 2.47}}, {"line": "C 1s", "atom": "C7", "which_is": "C in C5HF6O2, bonded to O and 2 C", "atoms_like_it_with_itself": 1, "bond_lengths_ang": {"O": [1.22], "C": [1.43, 1.57]}, "height_over_the_clean_face's_outermost_heavy_atom_ang": 2.2, "doubt": "Its energy was slow to settle, probably as electrons drifted into a level that the hole pulls down. So every functional's value may include some or all of that transfer, and a measured line may be split, or lie higher. ", "binding_energy_eV": {"r²SCAN": 293.44, "HSE06": 293.8, "PBEsol": 293.28}, "shifts": [{"from": "free Hhfac's C bonded to O and 2 C (the mean of 2 such atoms, at 294.40 eV in r²SCAN, which lie from 294.33 to 294.47)", "eV": {"r²SCAN": -0.96, "HSE06": -0.81, "PBEsol": -1.03}, "initial-state_part_in_r²SCAN_eV": 0.28, "final-state_part_in_r²SCAN_eV": -1.24}], "in_r²SCAN": {"bader_charge_without_and_with_the_hole_e": [1.01, -0.09], "species'_gain_of_bader_electrons_with_the_hole": 0.34, "correction_for_the_hole's_images_already_included_eV": 2.45}}, {"line": "C 1s", "atom": "C8", "which_is": "C in C5HF6O2, bonded to 3 F and C", "atoms_like_it_with_itself": 1, "bond_lengths_ang": {"F": [1.33, 1.34, 1.35], "C": [1.56]}, "height_over_the_clean_face's_outermost_heavy_atom_ang": 2.5, "binding_energy_eV": {"r²SCAN": 297.45, "HSE06": 297.68, "PBEsol": 297.26}, "shifts": [{"from": "free Hhfac's C bonded to 3 F and C (the mean of 2 such atoms, at 298.93 eV in r²SCAN, which lie from 298.76 to 299.11)", "eV": {"HSE06": -1.52}, "initial-state_part_in_r²SCAN_eV": -0.35, "final-state_part_in_r²SCAN_eV": -1.14}], "in_r²SCAN": {"bader_charge_without_and_with_the_hole_e": [1.85, 0.93], "species'_gain_of_bader_electrons_with_the_hole": 0.25, "correction_for_the_hole's_images_already_included_eV": 2.58}}, {"line": "C 1s", "atom": "C9", "which_is": "C in C5HF6O2, bonded to 3 F and C", "atoms_like_it_with_itself": 1, "bond_lengths_ang": {"F": [1.31, 1.33, 1.42], "C": [1.57]}, "height_over_the_clean_face's_outermost_heavy_atom_ang": 2.7, "doubt": "Its energy was slow to settle, probably as electrons drifted into a level that the hole pulls down. So every functional's value may include some or all of that transfer, and a measured line may be split, or lie higher. ", "binding_energy_eV": {"r²SCAN": 298.13, "HSE06": 298.49, "PBEsol": 297.87}, "shifts": [{"from": "free Hhfac's C bonded to 3 F and C (the mean of 2 such atoms, at 298.93 eV in r²SCAN, which lie from 298.76 to 299.11)", "eV": {"r²SCAN": -0.8, "HSE06": -0.71, "PBEsol": -0.85}, "initial-state_part_in_r²SCAN_eV": 0.48, "final-state_part_in_r²SCAN_eV": -1.28}], "in_r²SCAN": {"bader_charge_without_and_with_the_hole_e": [1.8, 0.93], "species'_gain_of_bader_electrons_with_the_hole": 0.23, "correction_for_the_hole's_images_already_included_eV": 2.56}}, {"line": "Ga 2p3/2", "atom": "Ga10", "which_is": "surface Ga bonded to 3 O, and to C of the species", "atoms_like_it_with_itself": 1, "bond_lengths_ang": {"O": [1.8, 1.83, 1.92], "species C": [2.01]}, "height_over_the_clean_face's_outermost_heavy_atom_ang": -0.1, "binding_energy_eV": {"r²SCAN": 1123.42, "HSE06": 1123.5, "PBEsol": 1123.23}, "shifts": [{"from": "the substrate's own line", "eV": {"r²SCAN": 0.32, "HSE06": 0.29, "PBEsol": 0.33}, "initial-state_part_in_r²SCAN_eV": 0.61, "final-state_part_in_r²SCAN_eV": -0.29}], "in_r²SCAN": {"bader_charge_without_and_with_the_hole_e": [1.74, 2.06], "correction_for_the_hole's_images_already_included_eV": 2.28}}, {"line": "O 1s", "atom": "O11", "which_is": "surface O bonded to 2 Ga, and to C of the species", "atoms_like_it_with_itself": 1, "bond_lengths_ang": {"Ga": [1.92, 2.02]}, "height_over_the_clean_face's_outermost_heavy_atom_ang": 0.1, "binding_energy_eV": {"r²SCAN": 537.29, "HSE06": 537.29, "PBEsol": 537.35}, "shifts": [{"from": "the substrate's own line", "eV": {"r²SCAN": 0.95, "HSE06": 1.0, "PBEsol": 0.92}, "initial-state_part_in_r²SCAN_eV": 0.81, "final-state_part_in_r²SCAN_eV": 0.14}], "in_r²SCAN": {"bader_charge_without_and_with_the_hole_e": [-1.16, -0.72], "correction_for_the_hole's_images_already_included_eV": 2.31}}, {"line": "O 1s", "atom": "O12", "which_is": "surface O bonded to H and 2 Ga", "atoms_like_it_with_itself": 1, "bond_lengths_ang": {"H": [0.98], "Ga": [1.87, 1.95]}, "hydrogen_bonds": ["donated to O, 1.69 Å from the H"], "height_over_the_clean_face's_outermost_heavy_atom_ang": -0.2, "binding_energy_eV": {"r²SCAN": 537.74, "HSE06": 537.71, "PBEsol": 537.71}, "shifts": [{"from": "the substrate's own line", "eV": {"r²SCAN": 1.4, "HSE06": 1.42, "PBEsol": 1.29}, "initial-state_part_in_r²SCAN_eV": 0.71, "final-state_part_in_r²SCAN_eV": 0.69}], "in_r²SCAN": {"bader_charge_without_and_with_the_hole_e": [-1.35, -0.84], "correction_for_the_hole's_images_already_included_eV": 2.24}}, {"line": "Ga 2p3/2", "atom": "Ga13", "which_is": "surface Ga bonded to 3 O, and to O of the species", "atoms_like_it_with_itself": 1, "bond_lengths_ang": {"O": [1.82, 1.84, 1.87], "species O": [1.83]}, "height_over_the_clean_face's_outermost_heavy_atom_ang": -0.1, "binding_energy_eV": {"r²SCAN": 1123.44, "HSE06": 1123.53, "PBEsol": 1123.25}, "shifts": [{"from": "the substrate's own line", "eV": {"r²SCAN": 0.33, "HSE06": 0.32, "PBEsol": 0.35}, "initial-state_part_in_r²SCAN_eV": 0.19, "final-state_part_in_r²SCAN_eV": 0.14}], "in_r²SCAN": {"bader_charge_without_and_with_the_hole_e": [1.93, 2.33], "correction_for_the_hole's_images_already_included_eV": 2.23}}], "agreement_of_the_functionals": {"shifts_whose_sign_they_agree_on": 15, "shifts_whose_sign_they_disagree_on": 0, "their_mean_span": "0.09 eV, or 9% of the shifts' mean size"}, "clean_face's_top_atoms'_binding_energies_in_r²SCAN_eV": ["O bonded to 2 Ga, 0.0 Å deep: 535.48", "Ga bonded to 3 O, 0.4 Å deep: 1123.61", "O bonded to 3 Ga, 0.0 Å deep: 536.66", "Ga bonded to 4 O, 0.4 Å deep: 1123.31", "Ga bonded to 6 O, 1.5 Å deep: 1123.10", "O bonded to 4 Ga, 1.7 Å deep: 536.50", "Ga bonded to 4 O, 1.5 Å deep: 1122.93", "O bonded to 3 Ga, 1.7 Å deep: 536.18"], "structure": {"about": "In Å, with z along the outward normal. The atoms with lines are numbered, and the rest of the species and the slab's nearest atoms follow.", "cell_ang": [[11.595, 0.0, 0.0], [-2.913, 11.854, 0.0], [0.0, 0.0, 22.0]], "atoms": ["O1 0.00 0.00 0.00", "C2 -0.96 0.94 0.06", "F3 -1.41 3.04 1.11", "F4 -4.55 -0.03 2.38", "C5 -2.41 0.48 0.41", "O6 -2.21 -1.86 0.98", "C7 -2.81 -0.80 0.91", "C8 -0.57 1.98 1.15", "C9 -4.31 -0.84 1.36", "Ga10 -2.98 1.01 -1.44", "O11 -1.19 1.67 -1.22", "O12 -1.40 -2.18 -1.51", "Ga13 0.18 -1.18 -1.39", "F -4.73 -2.05 1.65", "F -5.14 -0.36 0.32", "F -0.69 1.42 2.36", "F 0.67 2.45 1.05", "H -2.96 1.27 0.93", "H -1.78 -2.26 -0.61", "O -4.33 2.20 -1.46", "O 1.59 -2.33 -1.40", "O -2.87 -0.09 -2.90", "O 0.15 -0.14 -2.91", "Ga -2.72 -2.02 -2.93", "Ga 0.01 1.78 -2.83", "Ga -5.69 -1.47 -1.58", "O 1.46 2.19 -1.45", "O -4.13 -2.39 -1.40", "O -2.88 -3.99 -3.04", "O -1.51 -2.00 -4.42", "O 0.17 -4.06 -3.11", "O 0.09 3.75 -2.95", "Ga -2.82 0.93 -4.48", "Ga 0.11 -1.14 -4.48", "O -1.21 1.78 -4.36", "O -5.55 -0.16 -2.86", "Ga -1.35 -5.07 -2.85", "O -7.31 -2.04 -1.32", "Ga -5.83 1.79 -2.79", "Ga 1.46 -4.15 -1.75", "O 2.85 -0.03 -2.89", "Ga -4.22 4.03 -1.77"]}, "run_times": ["the ground state of a slab in VASP, in PBEsol and then r²SCAN and then HSE06, with its answer to a field (135 atoms): 4,878 s on 16 vCPUs (AMD EPYC).", "a core hole of a slab in VASP, in PBEsol and then r²SCAN and then HSE06, 13 runs (135 atoms): 1,638 to 3,328 s each on 16 vCPUs (AMD EPYC, Intel Xeon)."]}